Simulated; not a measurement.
{"formula": "FeThBr6", "space_group": "C2/c", "property": "effective masses", "method": {"name": "r²SCAN+U+rVV10 without spin–orbit coupling or phonons, as the bare bands' conductivity masses, averaged over each edge's carriers at 300 K", "program": "The DFT code and BoltzTraP2 26.3.1"}, "notes": ["The layers lie in the ab plane.", "A carrier's mass is the harmonic mean over directions.", "The distance to the next band is the least at one k-point, among the states within 0.1 eV of the edge.", "The moments are held in their order, which a real crystal may have lost at 300 K. Another order, even of nearly the same energy, can halve or double a heavy mass.", "Values are capped at 50 mₑ. A heavier mass is only rough, and the interpolation's noise can make it far too light.", "These masses can depend strongly on the U, and with the same U two codes differed by a quarter in one of our tests. Real carriers in such a crystal may hop as small polarons, which are left out.", "In reality an actinide's 5f bands are much changed by spin–orbit coupling and by correlation, which are left out, so the figures for any edge that is made of them are only a rough guide.", "Coordinates of k are in the reciprocal axes of the conventional cell.", "The remaining notes are on the crystal's structure and ground state.", "The crystal's structure is within 0.1 Å of space group P-31c.", "In our tests on five chlorides and bromides, the gap in r²SCAN with a U was up to 1.5 eV too narrow.", "r²SCAN+U+rVV10 can choose the wrong magnetic order, or give one to a crystal that really has none.", "With a U, an order of the d orbitals can distort a crystal far more than it really does."], "caution": "Some of these results are doubtful; see the notes after them.", "structure": {"cell": {"a": 6.874, "b": 11.857, "c": 12.766, "beta": 90.17}, "sites": [["Fe", "4e", 0, 0.0011, 0.25], ["Th", "4e", 0, 0.6636, 0.25], ["Br", "8f", 0.1527, 0.1574, 0.1276], ["Br", "8f", 0.1548, 0.156, 0.6284], ["Br", "8f", 0.1863, 0.4999, 0.6239]], "relaxed_in": "r²SCAN+U+rVV10 (U = 2.5 eV on Fe)", "starting_structure": "a guess, made by putting other elements into a structure that a learned potential had relaxed, and scaling its cell"}, "values": {"electron_mass_mₑ": 23, "electron_masses_by_direction_mₑ": {"along a": 9.2, "along b": 41, "along c": "over 50"}, "electron_mass_within_layers_mₑ": 15, "electron_density_of_states_mass_mₑ": 14, "effective_density_of_conduction_states_at_300_K_per_cm3": 1.3e+21, "conduction_bottom_at": "near k = (0.5, 0.04, 0.22)", "distance_to_the_next_conduction_band_of_its_spin_eV": 0.15, "hole_mass_mₑ": 16, "hole_masses_by_direction_mₑ": {"along a": 5.9, "along b": "over 50", "along c": "over 50"}, "hole_mass_within_layers_mₑ": 11, "hole_density_of_states_mass_mₑ": 12, "effective_density_of_valence_states_at_300_K_per_cm3": 9.9e+20, "valence_top_at": "near k = (0.5, 0.04, 0.22)", "distance_to_the_next_valence_band_of_its_spin_eV": 0.27}, "ground_state": {"method": "r²SCAN+U+rVV10", "program": "dft", "energy_above_hull_meV_per_atom": 51, "magnetic_order": "antiferromagnetic"}, "notes_on_the_results": {"notes": ["Electrons, whose edge lies at a point near k = (0.5, 0.04, 0.22): 9.24 mₑ along a, 41.1 along b and 1400 along c, with a harmonic mean of 22.5. Within the layers the mass runs from 9.24 mₑ along a to 41.1 along b, with a harmonic mean of 15.1. Their density-of-states mass, with all bands and valleys, is 13.9 mₑ. At the edge's own wavevector, the next band of its spin lies 0.17 eV higher. Among the states within 0.1 eV of the edge, that vertical distance falls to about 0.15 eV.", "Holes, whose edge lies at a point near k = (0.5, 0.04, 0.22): 5.92 mₑ along a, 63 along b and 210 along c, with a harmonic mean of 15.8. Within the layers the mass runs from 5.92 mₑ along a to 63 along b, with a harmonic mean of 10.8, or 10.6 with the heavier counted as 50. Their density-of-states mass, with all bands and valleys, is 11.6 mₑ. At the edge's own wavevector, the next band of its spin lies 0.36 eV lower. Among the states within 0.1 eV of the edge, that vertical distance falls to about 0.27 eV.", "The remaining notes are on the crystal's structure and ground state.", "The crystal's relaxation began in space group P-31c with 16 atoms in the primitive cell, and didn't keep that symmetry."], "on_the_method": {"known_error": "We have no test on magnets or on bands as narrow as its electrons' and holes', whose masses depend strongly on the functional and the U, and whose real carriers often hop as small polarons."}}, "run_times": {"this_property": ["r²SCAN+U+rVV10 single point with band energies, 5 runs (16 atoms, 75 k-points, spin-polarised): from 35 s (bands at 34 k-points) to 4.4 min (bands at 320 k-points) on 16 vCPUs (Intel Xeon), summing to 9.6 min.", "BoltzTraP2, band interpolation and Boltzmann transport (16 atoms, 12 bands, 95 irreducible k-points): 4 s on 4 vCPUs (AMD EPYC).", "Together these used 2.6 vCPU-hours."]}}